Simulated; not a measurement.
{"formula": "Ca3Ag3AsP2", "space_group": "P-62m", "property": "Bader charges", "method": {"name": "r²SCAN, with Bader's analysis of the density", "program": "our DFT code", "known_error": "In our tests on over 100 crystals, our DFT code's and VASP's mean charges of an element differed by 0.01 e in the median, and by about 0.3 e at most, in perchlorates, where our DFT code's match a calculation with all the electrons."}, "notes": ["A Bader charge is not an oxidation state: in a salt it's usually smaller, and in an alloy it also counts how the atoms share the space.", "Our own script averages the atoms' charges, and gives any maximum of the density on a bond between two like atoms of a non-metal or metalloid to those atoms.", "Electrons between the atoms, as in an electride, count as an atom's unless the density has a maximum there."], "caution": "The crystal's structure or ground state is in some doubt; see the notes after the results.", "values": {"mean_charges_e": {"Ca": 1.41, "Ag": -0.12, "As": -1.03, "P": -1.43}, "mean_basin_volumes_Å3": {"Ca": 13.5, "Ag": 21.1, "As": 24.9, "P": 27.5}}, "structure": {"cell": {"a": 7.087, "c": 4.22}, "sites": [["Ca", "3f", 0.4159, 0, 0], ["Ag", "3g", 0.7419, 0, 0.5], ["As", "1a", 0, 0, 0], ["P", "2d", "1/3", "2/3", 0.5]], "relaxed_in": "r²SCAN", "starting_structure": "a calculated one from the Open Quantum Materials Database"}, "ground_state": {"method": "r²SCAN", "program": "our DFT code", "energy_above_hull_meV_per_atom": 0, "magnetic_order": "none"}, "notes_on_the_results": {"notes": ["The remaining notes are on the crystal's structure and ground state.", "The ground state's bands, in r²SCAN, touch or overlap only slightly, and that functional can close a real gap."]}, "run_times": {"this_property": ["Our DFT code, r²SCAN single point with Bader charges (9 atoms, 243 k-points): 15 s on 4 vCPUs (AMD EPYC)."]}}